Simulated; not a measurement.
{"formula": "CuBeF5", "space_group": "C2/c", "property": "magnetic ground state among collinear orders", "method": {"name": "r²SCAN", "program": "dft", "known_error": "On insulators without a U in our tests, it told rightly whether a magnet has a net moment or is an antiferromagnet in 124 of 135, missed measured ordered moments by 0.4 μB on average, and gave an order to 9 of 22 that really have none. Its competing phases and elements may have used any of our builds. Put on one zero, their energies agreed within 0.13 meV per atom in nine of ten, but about one magnetic run in fifty ended in another state."}, "notes": ["The moments are spins alone, and a site's is that within a sphere whose radius is about 0.4 of its atom's shortest bond.", "A label such as F2 counts that element's sites, in the structure's order."], "caution": "Some of these results are doubtful; see the notes after them.", "structure": {"cell": {"a": 7.199, "b": 6.992, "c": 7.115, "beta": 119.79}, "sites": [["Cu", "4c", 0.25, 0.25, 0], ["Be", "4e", 0, 0.1327, 0.25], ["F", "4e", 0, 0.6701, 0.25], ["F", "8f", 0.1088, 0.2685, 0.1611], ["F", "8f", 0.1686, 0.0083, 0.4383]], "relaxed_in": "r²SCAN", "starting_structure": "a calculated one from the Alexandria database"}, "values": {"magnetic_order": "antiferromagnetic", "kind_of_order_is_decided_in_this_method": true, "net_moment_μB_per_formula_unit": 0.0, "site_moments_μB": {"Cu": [1.21, -1.21], "F2": [0.1, -0.1], "F3": [0.1, -0.1]}, "list_of_orders": [{"order": "the ground state's order (spins opposed in all of the Cu–Cu pairs at 3.57 Å, all at 5.00 Å, none at 5.02 Å and all at 6.20 Å)", "energy_meV_per_magnetic_atom": -64}, {"order": "spins opposed in all of the Cu–Cu pairs at 3.57 Å, half at 5.00 Å, half at 5.02 Å and all at 6.20 Å", "energy_meV_per_magnetic_atom": -64}, {"order": "spins opposed in all of the Cu–Cu pairs at 3.57 Å, none at 5.00 Å, all at 5.02 Å and all at 6.20 Å", "energy_meV_per_magnetic_atom": -63}, {"order": "spins opposed in all of the Cu–Cu pairs at 3.57 Å, half at 5.00 Å, half at 5.02 Å and none at 6.20 Å", "energy_meV_per_magnetic_atom": -55}, {"order": "parallel spins", "energy_meV_per_magnetic_atom": 0}]}, "ground_state": {"method": "r²SCAN", "program": "dft", "energy_above_hull_meV_per_atom": 30}, "notes_on_the_results": {"notes": ["By their coarse meshes of k-points, the list's energies can be several meV off.", "Spins are opposed in all of the Cu–Cu pairs at 3.59 Å and in all at 4.99 Å. The spins form alternating (001) layers, 3.1 Å apart. The pairs that F bridges at over 140° are Cu–F–Cu at 3.59 Å (145°), all opposed.", "This is the lowest state found from 12 collinear starts. The list's distances and energies, per Cu, are from rougher runs with fewer k-points, on the structure relaxed from parallel spins. With the two compared states relaxed and with the full k-points, this state lies 75 meV per Cu below parallel spins. The list leaves out further states, from −32 up.", "Without a U, the gap in r²SCAN of a compound with moments on an open d shell can be several times too narrow."]}}